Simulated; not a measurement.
{"formula": "Y4Te2SeS", "space_group": "P2/m", "property": "orbital make-up of the electronic states", "method": {"name": "r²SCAN+rVV10, with Löwdin's projections of the states", "program": "our DFT code", "known_error": "In our tests on 61 crystals, our DFT code and VASP agreed within 0.05 eV on a centre and 1 point on a share nine times in ten, but another choice of orbitals often changes a share by 10 to 60% of itself, and typically moves a centre by 0.1 eV, or by 0.3 for an early metal's d and 0.7 for a metal's p."}, "notes": ["Our DFT code projects the states on free atoms' orbitals, made orthogonal by Löwdin's method, and our own script averages over energy, so counts and shares are approximate.", "A shell's centre is the mean energy of the middle 80% of its filled states, over all its element's atoms, and its marks are the means around their 10% and 90% points. Its count includes its share of the bonds, so a formally empty shell has one too.", "Energies are from the Fermi level, and states are counted down to −17 eV. A shell may have gaps between its marks, so its centre is a mean and needn't be a level. Weight in a distant band can pull a mark far out, and the centre too.", "Densities of states are of both spins, and are converged to about 5%, except beside narrow peaks and in dips. Those at the Fermi level are averaged over about 0.1 eV, so beside a steep edge they take in its tail.", "The rest of the states lies in shells that aren't named, such as most elements' outer s, or in no orbital, as between the atoms. Most metals' empty p shells aren't projected on, so their neighbours' counts and shares take in part of that weight.", "The d shell of Y is wide enough to take in part of the neighbours' states, so its weight in the filled states and at the Fermi level can be too high.", "These states are calculated without spin–orbit coupling, which would split Se 4p and Te 5p."], "structure": {"cell": {"a": 7.186, "b": 4.114, "c": 7.307, "beta": 108.88}, "sites": [["Y", "2m", 0.2497, 0, 0.7102], ["Y", "2n", 0.2754, 0.5, 0.294], ["Te", "1a", 0, 0, 0], ["Te", "1e", 0.5, 0.5, 0], ["Se", "1f", 0, 0.5, 0.5], ["S", "1g", 0.5, 0, 0.5]], "relaxed_in": "r²SCAN+rVV10", "starting_structure": "a calculated one from the Alexandria database"}, "values": {"filled_shells": {"Y 4d": {"electrons_per_atom": 2.2, "centre_eV": null, "lower_mark_eV": null, "upper_mark_eV": -0.4}, "Te 5s": {"electrons_per_atom": 1.6, "centre_eV": -12.65, "lower_mark_eV": -13.0, "upper_mark_eV": -12.1}, "Te 5p": {"electrons_per_atom": 4.6, "centre_eV": -4.23, "lower_mark_eV": -5.7, "upper_mark_eV": -3.0}, "Se 4p": {"electrons_per_atom": 4.5, "centre_eV": -5.42, "lower_mark_eV": -6.4, "upper_mark_eV": -4.2}, "S 3p": {"electrons_per_atom": 4.5, "centre_eV": -5.76, "lower_mark_eV": -6.5, "upper_mark_eV": -4.8}}, "states_at_the_fermi_level_per_eV_per_atom": 0.31, "mean_states_per_eV_per_atom_in_ranges_from_the_fermi_level": {"−1.5 to 0 eV": 0.31, "−0.3 to 0 eV": 0.27, "0 to 0.3 eV": 0.47, "0 to 1.5 eV": 0.65}, "shares_at_the_fermi_level_percent": {"Y 4d": 86, "Te 5p": 5, "Se 4p": 1, "S 3p": 1, "the rest": 7}, "states_at_the_fermi_level_per_eV_per_atom_of_its_element": {"Y 4d": 0.53, "Te 5s": 0.004, "Te 5p": 0.057, "Se 4p": 0.03, "S 3p": 0.025}}, "ground_state": {"method": "r²SCAN+rVV10", "program": "our DFT code", "energy_above_hull_meV_per_atom": 40, "magnetic_order": "none"}, "notes_on_the_results": {"notes": ["Part of Y 4d lies far down, among the s bands, which pull its lower mark down to −10.0 eV, and can pull its centre too, which comes out at −3.55 eV, so neither is given as a value.", "Within 1.5 eV of the Fermi level the density of states, per eV and atom and averaged over about 0.1 eV, is highest (0.99) at the upper end of that range. Within 1.5 eV of the Fermi level it is lowest (0.14) at the lower end of that range."]}, "run_times": {"this_property": ["Our DFT code, r²SCAN+rVV10 single point with density of states (8 atoms, 270 k-points, 1,600-point k-mesh for the density of states): 39 s on 16 vCPUs (AMD EPYC)."]}}